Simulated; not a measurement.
{"subject": "Diffusion of one Ru adatom on Pt(111) under 1.5% of biaxial compression", "series": ["Adatoms on Pt(111) under 1.5% of biaxial compression, in which the adatom changes", "Ru adatoms on Pt(111), under strain, in which the biaxial strain changes"], "substrate": "The cell has Pt₆₄ and one adatom, in 10.94 × 10.94 Å at 60°, and is 22.3 Å high. It was cut from the fcc crystal (a = 3.926 Å in r²SCAN+rVV10), with close-packed rows along x, and its lowest 32 atoms are held. The clean slab was relaxed in each semilocal method, also from one random shake, which found nothing lower by over 0.02 eV. No other reconstruction was tried, whatever the real face does.", "method": {"r²SCAN+rVV10": "Plane-wave PAW in the DFT code, with a cutoff of 570 eV (the middle of a smooth one), 3 × 3 k-points centred on Γ, Gaussian smearing of 0.15 eV extrapolated to zero, and a dipole correction. Spin is collinear, with a free moment. Each site and saddle is converged to 0.03 eV/Å on DFT's own forces, and each saddle's DFT curvature along its path is negative or nearly zero, unless a doubt says otherwise. Forces had an SCF tolerance of 1e-6 eV an atom, which is looser than the default. Each energy had the default, and the program's search for lower electronic states.", "PBEsol": "Converged in the same way at its own lattice constant (-0.2%), with a cutoff of 420 eV. Its points began at r²SCAN+rVV10's, and it had no search of its own for other sites or paths.", "RPBE": "Converged in the same way at its own lattice constant (+1.7%), with a cutoff of 420 eV. Its points began at r²SCAN+rVV10's, and it had no search of its own for other sites or paths.", "search": "The learned potential PET-MAD-S v1.6.0 and then PET-OMat-S v1.0.0, corrected to this case's 13 r²SCAN+rVV10 points, proposed the structures. From 6 unlike places it found 2 sites and traced 2 paths between sites, and 4 exchanges with one surface atom, of which DFT followed the lowest if it came within about 0.6 eV of the hops. Every energy here is DFT's, but which sites a saddle joins, and the stability of each point in other directions, rest on that corrected potential. An exchange that DFT didn't follow can still end far below the adatom's lowest site.", "left_out": "The energies have no zero-point or thermal part, and no spin–orbit coupling. The cell is neutral, and the surface has no defects but those named."}, "known_errors": ["No measurement on a strained, capped, alloyed or partly covered metal was compared. Against 87 measured barriers on flat faces, mostly of metals, r²SCAN+rVV10's median error is 26% (0.08 eV), more often too high than too low, which misses our mark of 20%. Between cases that share an adatom or a substrate and differ by over 0.1 eV, it has the right order in 169 of 186 pairs, with a mean error of 47% of the mean difference. The measurements have errors too, and those of different laboratories sometimes differ severalfold. On the 67 that all three have, the median errors are 25% in r²SCAN+rVV10, 26% in PBEsol and 19% in RPBE.", "Against 26 measured adsorption energies of metal atoms, nearly all on metals, r²SCAN+rVV10's median error is 26% (0.53 eV; always guessing the measured median gives 15%), and it binds too strongly in 21. That misses our mark of 10%.", "A harder search from other starts, begun on another potential, was made for 24 random cases of this sort. It changed none of 31 barriers by over 0.03 eV, and 2 more had a value in only one of the searches. Rearranged structures are only met by chance, and it met one over 0.1 eV below the usual search's lowest in 1 of those cases. In one its lowest site was 1.6 eV (20%) higher.", "In 15 random cases on flat metals, two more layers with a finer k-mesh and more vacuum changed barriers by a mean of 0.01 eV (2% of their mean size) and at most 0.03 eV, and adsorption energies by a mean of 0.04 eV (1% or less of their mean size) and at most 0.14 eV. In 1 case the larger cell gave no barrier. In one more the two cells' lowest sites were unlike structures, 2.8 eV apart.", "In 11 random cases on flat metals, a wider cell changed barriers by a mean of 0.01 eV (3% of their mean size) and at most 0.07 eV, and adsorption energies by a mean of 0.04 eV (1% of their mean size) and at most 0.11 eV. In one more the two cells' lowest sites were unlike structures, 1.1 eV apart."], "meanings": "An adsorption energy is from the clean slab and the free atom, and is negative where the atom binds. A barrier for hopping is the highest saddle on the lowest route that was found from the adatom's lowest site to a copy of it, less that site's energy. A structure counts as rearranged, and not as a site, if an atom of the slab has left its place, or if the adatom lies over 2 Å below where it would touch the slab from above (by covalent radii).", "doubts": ["Some of these results are doubtful; see the notes after them."], "energies_eV": {"barrier for hopping, in the easiest direction": {"r²SCAN+rVV10": 0.201, "PBEsol": 0.222, "RPBE": 0.2}, "adsorption energy": {"r²SCAN+rVV10": -4.656, "PBEsol": -5.104, "RPBE": -3.907}}, "agreement_between_methods": ["The barrier for hopping spans 0.022 eV among these 3 methods, or 11% of their mean size.", "The adsorption energy spans 1.197 eV among these 3 methods, or 26% of their mean size.", "They agree on the sign of each energy that more than one of them gives."], "rates_per_second": {"about": "At 25, 100, 250 and 400 °C, for crossing one copy of that saddle from the site that its barrier counts from, by transition-state theory with no tunnelling or recrossing. Every method takes r²SCAN+rVV10's prefactors, which treat the adatom alone, on a held slab, as a quantum harmonic oscillator. The prefactors haven't been checked against measurements, and an error of 0.1 eV in a barrier changes a rate 49-fold at 25 °C and 5.6-fold at 400 °C.", "hopping, in the easiest direction": {"prefactor": "2.6e12, 2.6e12, 2.6e12, 2.6e12 (from vibrations of 3.3, 3.3 and 5.8 THz at the site, and 4.1 and 5.9 THz across the saddle)", "r²SCAN+rVV10": "1.0e9, 5.0e9, 3.0e10, 8.0e10", "PBEsol": "4.5e8, 2.6e9, 1.9e10, 5.6e10", "RPBE": "1.1e9, 5.1e9, 3.0e10, 8.2e10", "fastest_over_slowest": "2.4, 2, 1.6, 1.5"}}, "routes_in_r²SCAN+rVV10": {"barrier for hopping, in the easiest direction": "Routes of this height span the whole plane. On the corrected potential one of them has 2 moves, of 1.6 and 1.6 Å, and advances by (-2.7, 0.0) Å."}, "sites_and_saddles_in_r²SCAN+rVV10": {"lowest site": {"place": "an fcc hollow (above no atom of the second layer)", "nearest_neighbours_A": "3 Pt at 2.48", "height_over_the_clean_slab's_outermost_atom_A": 1.87, "most_displaced_atom_of_the_slab": "Pt, by 0.12 Å", "adatom's_Bader_charge_e": 0.55, "adatom's_Hirshfeld_moment_muB": 2.83, "cell's_moment_muB": 5.1, "change_in_the_work_function_eV": -0.89, "atoms_around_the_adatom_A": "Ru 0.00 0.00 0.00; Pt -1.46 -0.84 -1.82; Pt 1.46 -0.84 -1.82; Pt 0.00 1.69 -1.82; Pt 0.00 -3.17 -1.87; Pt -2.75 1.59 -1.87; Pt 2.75 1.59 -1.87"}, "saddle of the hop": {"energy_over_the_lowest_site_eV": 0.201, "place": "a bridge", "nearest_neighbours_A": "2 Pt at 2.43, 1 Pt at 2.81", "height_over_the_clean_slab's_outermost_atom_A": 1.86, "most_displaced_atom_of_the_slab": "Pt, by 0.17 Å", "adatom's_Bader_charge_e": 0.56, "adatom's_Hirshfeld_moment_muB": 2.92, "cell's_moment_muB": 5.13, "change_in_the_work_function_eV": -0.86, "adatom's_rough_share_of_the_motion_along_the_path": 0.9, "atoms_around_the_adatom_A": "Ru 0.00 0.00 0.00; Pt -0.69 -1.36 -1.90; Pt 0.83 1.27 -1.90; Pt -1.94 1.12 -1.70; Pt 2.08 -1.20 -1.71; Pt -0.62 3.55 -1.85; Pt -3.38 -1.24 -1.85; Pt 3.53 1.15 -1.85; Pt 0.77 -3.63 -1.85"}, "other site 1": {"energy_over_the_lowest_site_eV": 0.077, "place": "an hcp hollow (above an atom of the second layer)", "nearest_neighbours_A": "3 Pt at 2.49", "height_over_the_clean_slab's_outermost_atom_A": 1.9, "most_displaced_atom_of_the_slab": "Pt, by 0.10 Å", "adatom's_Bader_charge_e": 0.57, "adatom's_Hirshfeld_moment_muB": 2.99, "cell's_moment_muB": 5.84, "change_in_the_work_function_eV": -0.9, "atoms_around_the_adatom_A": "Ru 0.00 0.00 0.00; Pt -1.44 0.83 -1.85; Pt 1.44 0.83 -1.85; Pt 0.00 -1.67 -1.85; Pt 0.00 3.18 -1.89; Pt -2.75 -1.59 -1.89; Pt 2.75 -1.59 -1.89; Pt 0.00 0.00 -4.19"}}, "clean_surface": {"work_function_eV": {"r²SCAN+rVV10": 5.85, "PBEsol": 5.82, "RPBE": 5.57}, "top_layer's_d_band_centre_from_the_Fermi_level_eV": {"r²SCAN+rVV10": {"Pt": -2.41}}}, "free_atom": {"moment_muB": {"r²SCAN+rVV10": 4.0, "PBEsol": 4.0, "RPBE": 4.0}}, "notes_on_the_results": {"doubts": ["For the clean slab, the program warned in r²SCAN+rVV10 that it couldn't rule out a lower magnetic state."]}, "run_times": ["r²SCAN+rVV10 relaxation of a bulk metal in the DFT code (1 atoms): 10 s on 8 vCPUs (AMD EPYC).", "r²SCAN+rVV10 relaxation of a clean slab (64 atoms): 1,061 s on 16 vCPUs (AMD EPYC).", "search for sites and paths on the learned potential PET-MAD-S v1.6.0 (65 atoms): 258 s on 8 vCPUs (Intel Xeon).", "r²SCAN+rVV10 single points that steer the search in the DFT code, 3 runs (65 atoms): 18 to 25 s each on one H100.", "search for sites and paths on the learned potential PET-OMat-S v1.0.0, corrected to the DFT points so far, 4 runs (65 atoms): 64 to 151 s each on 8 vCPUs (AMD EPYC, Intel Xeon).", "r²SCAN+rVV10 points that settle a minimum, and its search for lower states, in the DFT code, 3 runs (65 atoms): 47 to 64 s each on one H100.", "r²SCAN+rVV10 points that settle a saddle, and its search for lower states, in the DFT code (65 atoms): 56 s on one H100.", "r²SCAN+rVV10 single point of a clean slab, with the search for lower states, in the DFT code (64 atoms): 2,385 s on 16 vCPUs (Intel Xeon 6975P-C).", "r²SCAN+rVV10 states of a free atom in the DFT code (1 atoms): 60 s on 8 vCPUs (AMD EPYC).", "r²SCAN+rVV10 single points for the adatom's vibrations in the DFT code, 2 runs (65 atoms): 43 to 67 s each on one H100.", "PBEsol relaxation of a bulk metal in the DFT code (1 atoms): 7 s on 8 vCPUs (AMD EPYC).", "PBEsol relaxation of a clean slab, 2 runs (64 atoms): 53 to 374 s each on 16 vCPUs (AMD EPYC).", "PBEsol single point of a clean slab, with the search for lower states, in the DFT code (64 atoms): 192 s on 16 vCPUs (AMD EPYC).", "PBEsol states of a free atom in the DFT code (1 atoms): 14 s on 8 vCPUs (AMD EPYC).", "PBEsol points that settle a minimum, and its search for lower states, in the DFT code, 2 runs (65 atoms): 30 to 45 s each on one H100.", "PBEsol points that settle a saddle, and its search for lower states, in the DFT code (65 atoms): 37 s on one H100.", "RPBE relaxation of a bulk metal in the DFT code (1 atoms): 8 s on 8 vCPUs (AMD EPYC).", "RPBE relaxation of a clean slab, 2 runs (64 atoms): 25 to 368 s each on 16 vCPUs (AMD EPYC, Intel Xeon).", "RPBE single point of a clean slab, with the search for lower states, in the DFT code (64 atoms): 284 s on 16 vCPUs (Intel Xeon).", "RPBE states of a free atom in the DFT code (1 atoms): 16 s on 8 vCPUs (AMD EPYC).", "RPBE points that settle a minimum, and its search for lower states, in the DFT code, 2 runs (65 atoms): 35 to 36 s each on one H100.", "RPBE points that settle a saddle, and its search for lower states, in the DFT code (65 atoms): 43 s on one H100."]}